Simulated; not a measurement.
{"formula": "Ti8CoAg3", "space_group": "P4/mmm", "property": "electric field gradients and quadrupole couplings", "method": {"name": "r²SCAN", "program": "dft", "known_error": "In our tests on 74 crystals, none a known magnet or with a U, 83 quadrupole couplings lay typically 10% from the measured ones, but small ones can be far off, and in four salts with nearly degenerate d orbitals Fe's Mössbauer splittings were mostly 1.6 to 3 times too large."}, "notes": ["The gradients are for atoms at rest. Vzz is the tensor's principal value of largest size. A coupling is the size of eQVzz/h, for the isotope's tabulated quadrupole moment Q (Stone, IAEA, INDC(NDS)-0833, 2021). A site's number counts its element's sites in the structure's order.", "The gradients are those of the magnetic state, whose order, uneven filling of the orbitals or slight distortion can give a site a gradient or an asymmetry that the structure's symmetry forbids. Where it makes a site's atoms differ, the largest is given. An NQR line leaves out the hyperfine field of that order, which would split it.", "The remaining notes are on the crystal's structure and ground state.", "r²SCAN can give a metal moments that are too large, or that the real one lacks, and can choose the wrong order."], "caution": "Some of these results are doubtful; see the notes after them.", "values": {"sites": {"Ti1": {"Vzz_1e21_V_per_m2": 1.42, "asymmetry": 0.0, "isotope": "49Ti", "quadrupole_coupling_size_MHz": 8.47, "highest_NQR_line_MHz": 1.82}, "Ti2": {"Vzz_1e21_V_per_m2": 0.68, "asymmetry": 0.0, "isotope": "49Ti", "quadrupole_coupling_size_MHz": 4.06, "highest_NQR_line_MHz": 0.871}, "Ti3": {"Vzz_1e21_V_per_m2": 0.66, "asymmetry": 0.0, "isotope": "49Ti", "quadrupole_coupling_size_MHz": 3.97, "highest_NQR_line_MHz": 0.85}, "Ti4": {"Vzz_1e21_V_per_m2": 0.72, "asymmetry": 0.0, "isotope": "49Ti", "quadrupole_coupling_size_MHz": 4.28, "highest_NQR_line_MHz": 0.917}, "Co": {"Vzz_1e21_V_per_m2": -0.54, "asymmetry": 0.0, "Vzz_axis": "along c", "isotope": "59Co", "quadrupole_coupling_size_MHz": 5.51, "highest_NQR_line_MHz": 1.18}, "Ag1": {"Vzz_1e21_V_per_m2": -4.89, "asymmetry": 0.0}, "Ag2": {"Vzz_1e21_V_per_m2": -4.8, "asymmetry": 0.0}}}, "structure": {"cell": {"a": 2.952, "c": 22.621}, "sites": [["Ti", "2g", 0, 0, 0.1493], ["Ti", "2g", 0, 0, 0.3285], ["Ti", "2h", 0.5, 0.5, 0.0669], ["Ti", "2h", 0.5, 0.5, 0.4103], ["Co", "1a", 0, 0, 0], ["Ag", "1b", 0, 0, 0.5], ["Ag", "2h", 0.5, 0.5, 0.2389]], "relaxed_in": "r²SCAN", "starting_structure": "a guess, made by putting other elements into another crystal's structure, and relaxing or resizing it with learned potentials"}, "ground_state": {"method": "r²SCAN", "program": "dft", "energy_above_hull_meV_per_atom": 0, "magnetic_order": "ferromagnetic", "kind_of_order_is_decided_in_this_method": false}, "notes_on_the_results": {"notes": ["At Co, a coarser mesh of k-points changes the gradient by 8%.", "By Löwdin's projections, Co's d orbitals hold 7.85 electrons, and dxy + dx²−y² − (dxz + dyz)/2 − dz² is +0.04, with z along the axis of Vzz. These counts move charge from anions to cations, so they compare only between sites with like neighbours, and to about 0.03 electron. A positive imbalance makes Vzz more positive, but uneven p orbitals, which aren't counted, often outweigh it.", "At Ti1, Ti2, Ti3, Ti4, Ag1 and Ag2, a coarser mesh of k-points may change the gradient by up to a quarter, or by 0.04 × 10²¹ V/m² where it is small.", "The remaining notes are on the crystal's structure and ground state.", "The magnetic order is undecided, since the lowest states are too close to rank with confidence."]}, "run_times": {"this_property": ["r²SCAN single point with electric field gradients, 2 runs (12 atoms, spin-polarised): 38 s (576 k-points) and 47 s (900 k-points) on 16 vCPUs (AMD EPYC).", "r²SCAN single point (12 atoms, 576 k-points, spin-polarised): 47 s on 16 vCPUs (AMD EPYC).", "Together these used 35 vCPU-minutes."]}}